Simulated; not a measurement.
{"property": "capture of carriers at a defect's level", "host": "monoclinic HfO₂", "formula": "HfO2", "space_group": "P2_1/c", "defect": "Ca on a site of Hf next to La on a site of Hf", "symbol": "Ca_Hf–La_Hf", "level": "(-1/-2)", "method": "Every value is calculated by DFT, and not measured, in our plane-wave PAW DFT code. Each is under its method's name: the screened hybrid HSE06; DD-r²SCAN, which is r²SCAN with a share of 1/ε∞ = 0.22 of unscreened exact exchange; the middle-range hybrid HISS; or plain r²SCAN, whose gap is too narrow. The cell has 144 sites, on r²SCAN's lattice, with one mean-value k-point and smooth cutoffs centred on 510 eV (HSE06 and HISS) and 540 eV (DD-r²SCAN and r²SCAN). Each charge's start came from a search of many sites, shapes and spins in r²SCAN and HSE06, on an earlier build. HSE06 relaxed those starts. To find two states that a downhill path joins, one charge's structure is then given the other charge and relaxed. Each method relaxed both states at those spins, and followed each along the line through the minima, with closed shells kept unpolarised. Lower electronic states were searched for at both minima's structures, and not at the other points. The points take a looser SCF tolerance than the default, which moved a test's energy by under 0.2 meV. Where the carrier leaves its orbital on the defect, the difference of the two curves is extended as a straight line. Levels have Kumagai and Oba's correction (Phys. Rev. B 89, 195205), and count from that method's own band edges. The ions beyond the cell are added, as a second vibration that a point charge displaces, to the relaxation energies, Huang–Rhys factors, light, barriers and cross-sections. Cross-sections follow Alkauskas, Yan and Van de Walle (Phys. Rev. B 90, 075202), on each method's anharmonic curves. All take HSE06's electron–phonon coupling with the bands within 26 meV of the edge, uncorrected for the cell's charge, and a point charge's Sommerfeld factor at HSE06's harmonic mean mass. That analysis is by our own code. There is no spin–orbit coupling, dispersion term, vibrational entropy or narrowing of the gap by vibrations.", "lab_check": {"result": "This kind missed most of the marks that were set before it was compared with measurements. Only its levels passed. The figures are HSE06's, mostly for Si, Ge and GaN, and no gate oxide or silicon nitride was checked.", "levels": "Passed in HSE06 and DD-r²SCAN, and missed in the other two. 55 of 57 were found, and missed by 0.13 eV on average (10% of the gap), and by up to 0.67. DD-r²SCAN's missed by 0.13, HISS's by 0.18 and r²SCAN's by 0.28. Differences within a host missed by 0.14 eV, which is 90% of their mean size, though those over 0.2 eV had the right sign in 93% of pairs. The only three in oxides (Ga₂O₃ and ZnO) were all about 0.4 eV too shallow (34 to 71% of their depth). HSE06's gaps of GaN and AlN are 8% too narrow, and the other hybrids' 5 to 16% too wide. Oxides' gaps may be further off.", "relaxation_energies": "Missed. 20 were too large by 0.17 eV on average (53% of the measured mean), as an offset and not a factor, and the other hybrids' were larger still. In GaN about 0.07 eV of that comes from how the measured ones are defined. Changes within a host were good to 28%, and those over 0.1 eV had the right sign in 96% of pairs. Ten phonon energies were 37% too low, largely as they leave out the ions beyond the cell.", "light": "Missed. All 16 energies were too low, by 0.45 eV on average (17%; DD-r²SCAN's missed by 12% and HISS's by 11%) and by up to 1.3 in ZnO, though changes over 0.2 eV within a host all had the right sign. Ten widths in GaN were within 11% on average, but their order was unreliable.", "cross_sections": "Missed badly. 30 of 44 got a value. The 16 that release under three times their relaxation energy were off by a median factor of 10, and by up to 10⁵. The other 14 were off by a median factor of about 6,000, and by up to 10¹⁰ or more, nearly all too low, as were all 7 at attractive centres.", "barriers": "Missed. The cross-sections' own had a value for only 11, which missed by 0.02 eV on average, or as much as their size. Of the 16 classical barriers on the curves, 8 were under 0.1 eV, and the rest were 0.12 to 2.3 eV. So a high barrier or a small cross-section here doesn't show that the real capture is slow."}, "known_error": "A random sample, of 69 levels of 25 defects, was repeated in HSE06 in a cell about twice as large, at one k-point. In gaps over 2 eV the levels moved by 0.3% of the gap on average, the relaxation energies by 1.5% of their mean and the barriers by 5% of theirs. In narrower gaps those were 1.3%, 7% and 27%, the last mostly in a few cases. Cross-sections typically moved under twofold, but at worst by over 10⁵ (in Ge). By the later, fuller set of those repeats, about one in nine distances between the minima, and one in seven Huang–Rhys factors, moved by 10% or more. Searching 26 crossings in all coordinates changed their barriers by about 20% of their mean, and lowered 5 by over 0.1 eV. In a small cell, VASP's HSE06 repeated 172 sums of the two relaxation energies to 0.3% of their mean in the wider gaps, and to 0.5% in the narrower. In one more it ended in another electronic state, and was 55% higher. A barrier that rests on an extended curve is rough. Searching 61 defects again, with three times the random moves, found a lower state at 7 of their 183 stable charges (4%).", "definitions": "Q is the mass-weighted distance along the straight line from the higher charge's minimum (x = 0) to the lower's (x = 1). A charge's relaxation energy is its energy at the other's structure above its own minimum. Its phonon energy is from the cell's curvature along Q about that minimum, and its Huang–Rhys factor counts the phonons in its relaxation. A barrier on the curves is the least classical energy at which the two states meet, with the carrier at its band's edge. Tunnelling or a crossing off the line can make a real activation energy far lower, and a repulsive centre's field adds to it. Marcus's is (released − λ)²/4λ, for the mean relaxation energy λ, where the two are within twofold. A capture is inverted if it releases more than the final charge's relaxation energy. Light's energies are vertical ones, between the level and that band's edge. They're given where they lie in the gap and both charges keep the carrier on the defect, and don't show that it glows. A width is at half height, for a Gaussian. It takes one vibration along the line for all those in the cell, and so is narrower than they would give wherever soft and stiff ones both take part. A cross-section is for direct capture by many phonons alone, into one final structure, and is the coefficient over √(3kT/m), with the density-of-states mass. It leaves out capture through excited or hydrogen-like states, other vibrations, Auger capture and light, so a real one can be far larger. The carrier is taken to be in its band, though many oxides trap holes by themselves. A host's atom between the sites, with an empty site beside it, has sometimes just swung aside by about 1 Å, with its bonds whole. A small v is a vacancy.", "notes_with_values_in_HSE06_unless_they_name_another_method": ["In this host HSE06 traps a hole with no defect, about 0.11 eV from its band's edge. So a defect binds one only by as much as its level is deeper than that.", "Some of these results are doubtful; see the notes after them."], "band_gap_eV": {"HSE06": 5.72, "DD-r²SCAN": 6.58, "HISS": 6.58, "r²SCAN": 4.59}, "level_above_valence_band_eV": {"HSE06": 4.88, "DD-r²SCAN": 5.28, "HISS": 5.52, "r²SCAN": 1.71}, "distance_between_the_minima_u½Å": {"HSE06": 2.5, "DD-r²SCAN": 2.55, "HISS": 2.61, "r²SCAN": 4.06}, "longest_move_of_an_atom_Å": {"HSE06": 0.14, "DD-r²SCAN": 0.14, "HISS": 0.15, "r²SCAN": 0.53}, "part_of_each_relaxation_energy_from_ions_beyond_the_cell_eV": 0.28, "states": [{"charge": -1, "net_spin_μB": 0, "structure_in_HSE06": "One O lies between the sites, with 1 O at 1.44 Å, 1 Hf at 2.20 Å, 1 Ca at 2.28 Å and 1 La at 2.45 Å. One Ca lies on a 7-fold site of Hf, with 7 O at 2.20 to 2.40 Å. One La lies on a 7-fold site of Hf, with 7 O at 2.24 to 2.45 Å. A 3-fold site of O is empty, 1.69 Å from the O, 2.20 Å from the Ca and 1.88 Å from the La.", "relaxation_is_a_rough_one_from_an_extended_curve_in": "r²SCAN", "relaxation_energy_eV": {"HSE06": 1.01, "DD-r²SCAN": 1.05, "HISS": 1.09, "r²SCAN": 2.19}, "phonon_energy_meV": {"HSE06": 31, "DD-r²SCAN": 32, "HISS": 32, "r²SCAN": 59}, "Huang_Rhys_factor": {"HSE06": 27.0, "DD-r²SCAN": 28.0, "HISS": 29.0, "r²SCAN": 36.0}}, {"charge": -2, "net_spin_μB": 1, "structure_in_HSE06": "One O lies between the sites, with 1 O at 1.45 Å, 1 Hf at 2.14 Å, 1 Ca at 2.25 Å and 1 La at 2.47 Å. One Ca lies on a 7-fold site of Hf, with 7 O at 2.22 to 2.40 Å. One La lies on a 7-fold site of Hf, with 7 O at 2.26 to 2.52 Å. A 3-fold site of O is empty, 1.79 Å from the O, 2.11 Å from the Ca and 1.81 Å from the La.", "relaxation_energy_eV": {"HSE06": 0.96, "DD-r²SCAN": 1.02, "HISS": 1.07, "r²SCAN": 3.14}, "phonon_energy_meV": {"HSE06": 31, "DD-r²SCAN": 32, "HISS": 32, "r²SCAN": 30}, "Huang_Rhys_factor": {"HSE06": 25.0, "DD-r²SCAN": 27.0, "HISS": 28.0, "r²SCAN": 98.0}}], "electron_capture": {"reaction": "Ca_Hf–La_Hf(-1) + e⁻ → Ca_Hf–La_Hf(-2)", "centre": "repulsive", "energy_released_eV": {"HSE06": 0.83, "DD-r²SCAN": 1.3, "HISS": 1.05, "r²SCAN": 2.87}, "barrier_rests_on_an_extended_curve_in": "r²SCAN", "barrier_on_the_curves_eV": {"HSE06": 0.0, "DD-r²SCAN": 0.02, "HISS": 0.0, "r²SCAN": 0.04}, "Marcus's_barrier_eV": {"HSE06": 0.01, "DD-r²SCAN": 0.02, "HISS": 0.0, "r²SCAN": 0.0}, "emitted_light_eV": {"DD-r²SCAN": 0.28}, "absorbed_light_that_frees_the_carrier_eV": {"HSE06": 1.84, "DD-r²SCAN": 2.35, "HISS": 2.15}, "doubts_on_the_cross_section": "The coupling along the line is very weak, as it is where symmetry forbids it, so other vibrations, or a band just past the edge, may carry the capture.", "direct_multiphonon_cross_section_at_300_K_cm²": {"HSE06": 1e-19, "DD-r²SCAN": 7.8e-20, "HISS": 1.3e-19}, "its_range_among_the_hybrids_in_decades": 0.2, "in_HSE06": {"coupling_eV_per_u½Å": 0.0009, "coupling_taken_at": "Ca_Hf–La_Hf(-2)", "Sommerfeld_factor_at_300_K": 0.009, "coefficient_at_300_K_cm³_per_s": 9.8e-13, "cross_section_cm²": {"150 K": 3e-20, "450 K": 1.7e-19}, "its_activation_energy_near_300_K_eV": 0.04}}, "hole_capture": {"reaction": "Ca_Hf–La_Hf(-2) + h⁺ → Ca_Hf–La_Hf(-1)", "centre": "attractive", "energy_released_eV": {"HSE06": 4.88, "DD-r²SCAN": 5.28, "HISS": 5.52, "r²SCAN": 1.71}, "barrier_rests_on_an_extended_curve_in": "r²SCAN", "barrier_on_the_curves_eV": {"HSE06": "over 2.5", "DD-r²SCAN": "over 2.5", "HISS": "over 2.5", "r²SCAN": 0.06}, "Marcus's_barrier_eV": {"HSE06": "over 2.5", "DD-r²SCAN": "over 2.5", "HISS": "over 2.5", "r²SCAN": 0.09}, "emitted_light_eV": {"HSE06": 3.88, "DD-r²SCAN": 4.23, "HISS": 4.43}, "its_width_at_0_K_eV": {"HSE06": 0.5, "DD-r²SCAN": 0.51, "HISS": 0.52}, "absorbed_light_that_frees_the_carrier_eV": {"DD-r²SCAN": 6.3}, "doubts_on_the_cross_section": "In HSE06 the capture releases over three times its relaxation energy, where one vibration gives far too little, and other routes usually take over. An attractive centre often captures much faster through its hydrogen-like states.", "direct_multiphonon_cross_section_at_300_K_cm²": {"HSE06": "under 1e-24", "DD-r²SCAN": "under 1e-24", "HISS": "under 1e-24"}, "in_HSE06": {"coupling_eV_per_u½Å": 0.015, "coupling_taken_at": "Ca_Hf–La_Hf(-1)", "Sommerfeld_factor_at_300_K": 30.0}}, "agreement_between_methods": {"the_level_lies": {"in the gap's upper half": "HSE06, DD-r²SCAN and HISS", "in the gap's lower half": "r²SCAN"}, "the_lower_barrier_on_the_curves_is": {"the electron's": "HSE06, DD-r²SCAN and HISS", "neither, within 0.05 eV or both too high": "r²SCAN"}, "the_electron's_capture_is": {"not inverted": "HSE06, HISS and r²SCAN", "inverted": "DD-r²SCAN"}, "the_hole's_capture_is": {"inverted": "HSE06, DD-r²SCAN and HISS", "not inverted": "r²SCAN"}, "range_of_λ_among_the_hybrids_as_percent_of_its_mean": 10}, "atoms_in_HSE06": {"orbital_that_takes_the_carrier": "By Löwdin's projections at x = 0.5 and one k-point, which can make like atoms differ, it has 41% on Hf2 (mostly d) and 29% on La1 (mostly d), and 4% on the half of the atoms that is furthest from the defect.", "bonds_and_near_distances_that_change_most_Å_from_-1_to_-2": ["La1–Hf2 3.46 → 3.30", "O11–La1 2.428 → 2.521", "Hf2–O14 2.010 → 2.096", "Hf3–O1 3.061 → 2.983", "O13–Hf6 2.317 → 2.244", "Hf5–O12 2.242 → 2.169", "Hf4–O8 2.198 → 2.127"], "columns": "atom | place at x = 0, in Å from the defect's middle | move to x = 1, in Å | moments at x = 0 and 1, in μB | Bader charges likewise", "nearest_atoms": ["O1 | -0.32 0.30 0.99 | 0.01 -0.03 0.10 | 0.00 0.03 | -0.73 -0.74", "Ca1 | -1.25 -1.54 0.03 | 0.02 0.08 -0.05 | 0.00 0.08 | 1.58 1.56", "La1 | 1.58 1.09 -0.35 | -0.07 -0.04 -0.04 | 0.00 0.25 | 2.18 2.03", "O2 | -0.37 -0.71 2.01 | -0.04 -0.06 0.09 | 0.00 0.01 | -0.76 -0.77", "Hf1 | -1.66 0.86 2.63 | 0.00 0.00 0.01 | 0.00 0.00 | 2.76 2.75", "O3 | -1.95 -2.96 -1.49 | 0.01 0.01 -0.01 | 0.00 0.00 | -1.40 -1.40", "O4 | 0.79 -2.35 0.30 | -0.01 -0.01 0.01 | 0.00 0.00 | -1.38 -1.38", "O5 | 0.50 2.93 0.35 | -0.01 0.00 0.00 | 0.00 0.00 | -1.34 -1.35", "O6 | -2.39 -3.02 1.28 | 0.02 0.01 -0.02 | 0.00 0.00 | -1.40 -1.40", "O7 | 2.52 -0.39 1.16 | 0.00 0.00 0.00 | 0.00 0.00 | -1.39 -1.39", "O8 | -2.22 -0.24 -1.65 | -0.14 -0.01 -0.03 | 0.00 0.03 | -1.42 -1.43", "O9 | 0.85 1.86 -2.43 | 0.04 0.02 -0.07 | 0.00 0.02 | -1.37 -1.37", "Hf2 | -0.88 0.88 -2.77 | 0.05 -0.06 0.08 | 0.00 0.41 | 2.70 2.31", "O10 | -2.90 -0.18 1.12 | 0.00 0.01 0.00 | 0.00 0.00 | -1.40 -1.40", "O11 | 2.87 2.30 1.32 | 0.00 0.01 0.01 | 0.00 0.01 | -1.40 -1.40", "O12 | 0.38 -0.72 -3.15 | 0.02 -0.03 -0.08 | 0.00 0.02 | -1.39 -1.39", "O13 | -1.78 2.33 -1.39 | -0.06 0.04 0.00 | 0.00 0.02 | -1.42 -1.43", "Hf3 | 1.44 -1.88 2.22 | -0.01 0.01 0.00 | 0.00 0.00 | 2.75 2.75", "Hf4 | -2.97 -1.81 -2.99 | -0.01 0.01 -0.01 | 0.00 0.01 | 2.76 2.76", "O14 | -1.46 2.30 -4.07 | 0.01 0.00 0.03 | 0.00 0.01 | -1.39 -1.40", "Hf5 | -0.32 -1.38 -5.18 | 0.00 0.01 -0.01 | 0.00 0.01 | 2.76 2.76", "Hf6 | -3.01 3.42 -3.02 | 0.02 -0.02 0.01 | 0.00 0.01 | 2.76 2.76"]}, "curves_in_HSE06": {"columns": "x | Q in u½Å | the cell's energy in eV above its own minimum, of Ca_Hf–La_Hf(-1) | of Ca_Hf–La_Hf(-2). Brackets mark a point that the curve leaves out, as one charge's electrons are changing their state there or before it, and a dash one that wasn't obtained.", "points": ["-1.86 | -4.65 | 2.603 | –", "-1.37 | -3.43 | 1.403 | –", "-0.90 | -2.26 | 0.603 | –", "-0.44 | -1.10 | 0.141 | (1.266)", "0.00 | 0.00 | 0.000 | 0.673", "0.25 | 0.63 | 0.046 | 0.388", "0.50 | 1.25 | 0.182 | 0.176", "0.75 | 1.88 | 0.408 | 0.045", "1.00 | 2.50 | 0.723 | 0.000", "1.44 | 3.61 | 1.498 | 0.145", "1.90 | 4.76 | 2.579 | 0.604", "2.37 | 5.92 | 3.967 | 1.402", "2.86 | 7.14 | 5.724 | 2.601"]}, "host_crystal": {"primitive_cell_Å": ["5.1136 0.0000 -0.0068", "0.0000 5.1816 0.0000", "-0.8647 0.0000 5.2237"], "supercell_matrix": [[-1, 2, -1], [1, 2, 1], [2, -1, -1]], "nearest_image_Å": 12.4, "means_over_directions_in_r²SCAN": {"optical_permittivity": 4.55, "static_permittivity": 17.6, "mean_longitudinal_optical_phonon_meV": 83}, "masses_of_one_band_and_valley_in_HSE06": {"electron": {"density_of_states": 1.6, "harmonic_mean": 1.3}, "hole": {"density_of_states": 3.1, "harmonic_mean": 2.7}}}, "notes_on_the_results": {"notes_with_values_in_HSE06_unless_they_name_another_method": ["This Ca_Hf–La_Hf(-2) lies 2.79 eV above the lowest that was found at that charge, and so is metastable. The level between the two charges' lowest states is at 2.09 eV from the valence band's edge.", "Ca_Hf–La_Hf(-2) is never the lowest charge (a negative U), by at least 0.28 eV: -1 and -3 are equal at 1.81 eV from the valence band's edge.", "In r²SCAN an atom ended over 0.25 Å from its start, so the values are for another structure than HSE06's.", "In r²SCAN the carrier changes its orbital on the defect between the minima. The curves keep to one orbital, so barriers beyond that change are less sure."]}, "run_times": ["HSE06 relaxation and search for lower electronic states in our DFT code, 4 runs (144 atoms): 30 to 57 s each on one H100.", "HSE06 in our DFT code: both charges' relaxations, the points of both curves, and the searches for lower electronic states (144 atoms): 257 s on one H100.", "HSE06 relaxation of the perfect supercell, and band edges in the primitive cell, in our DFT code (144 atoms): 19 s on one H200.", "HSE06 electron–phonon couplings with the band edges in our DFT code (144 atoms): 161 s on one H100.", "DD-r²SCAN in our DFT code: both charges' relaxations, the points of both curves, and the searches for lower electronic states (144 atoms): 356 s on one H100.", "DD-r²SCAN relaxation of the perfect supercell, and band edges in the primitive cell, in our DFT code (144 atoms): 17 s on one H200.", "HISS in our DFT code: both charges' relaxations, the points of both curves, and the searches for lower electronic states (144 atoms): 273 s on one H100.", "HISS relaxation of the perfect supercell, and band edges in the primitive cell, in our DFT code (144 atoms): 49 s on one H200.", "r²SCAN in our DFT code: both charges' relaxations, the points of both curves, and the searches for lower electronic states (144 atoms): 1,898 s on 32 vCPUs (AMD EPYC 9755).", "r²SCAN relaxation of the perfect supercell, and band edges in the primitive cell, in our DFT code (144 atoms): 20 s on 32 vCPUs (AMD EPYC)."]}